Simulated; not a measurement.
{"formula": "PdSbAs", "space_group": "P2_13", "property": "electric field gradients and quadrupole couplings", "method": {"name": "r²SCAN", "program": "dft", "known_error": "In our tests on 74 crystals, 83 quadrupole couplings of various elements lay typically 10% from the measured ones, and within 25% four times in five, though small ones can be far off."}, "notes": ["The gradients are for atoms at rest. Vzz is the tensor's principal value of largest size. A coupling is the size of eQVzz/h, for the isotope's tabulated quadrupole moment Q (Stone, IAEA, INDC(NDS)-0833, 2021).", "Spin–orbit coupling is left out, which can move the gradients at and beside Sb. In our tests it moved some heavy elements' by next to nothing, and Bi's in Bi₂Se₃ by over half."], "caution": "Some of these results are doubtful; see the notes after them.", "values": {"sites": {"Pd": {"Vzz_1e21_V_per_m2": null}, "Sb": {"Vzz_1e21_V_per_m2": 7.67, "asymmetry": 0.0, "isotope": "121Sb", "quadrupole_coupling_size_MHz": 101, "highest_NQR_line_MHz": 30.2}, "As": {"Vzz_1e21_V_per_m2": 3.27, "asymmetry": 0.0, "Vzz_axis": "along ⟨111⟩ (towards a neighbouring Sb)", "isotope": "75As", "quadrupole_coupling_size_MHz": 24.6, "highest_NQR_line_MHz": 12.3}}}, "structure": {"cell": {"a": 6.28}, "sites": [["Pd", "4a", 0.0091, 0.0091, 0.0091], ["Sb", "4a", 0.3807, 0.3807, 0.3807], ["As", "4a", 0.6229, 0.6229, 0.6229]], "relaxed_in": "r²SCAN", "starting_structure": "a calculated one from the Materials Project"}, "ground_state": {"method": "r²SCAN", "program": "dft", "energy_above_hull_meV_per_atom": 11, "magnetic_order": "none"}, "notes_on_the_results": {"notes": ["In 10²¹ V/m², Vzz comes out as −1.91 (asymmetry 0.00) at Pd. That isn't given as a value, since it's what is left of large parts that cancel, on which our codes have disagreed.", "Among the atoms of As, Vzz lies along 4 different directions.", "By Löwdin's projections, As's p orbital along the axis of Vzz holds 1.09 electrons, and the two across it 1.22 each on average. These counts move charge from anions to cations, so they compare only between sites with like neighbours, and to about 0.03 electron. In our tests an imbalance of under 0.2 electron followed the gradient poorly.", "At Sb, a coarser mesh of k-points may change the gradient by up to a quarter, or by 0.04 × 10²¹ V/m² where it is small."]}, "run_times": {"this_property": ["r²SCAN single point with electric field gradients, 2 runs (12 atoms): 27 s (432 k-points) and 39 s (686 k-points) on 4 vCPUs (AMD EPYC).", "r²SCAN single point (12 atoms, 432 k-points): 50 s on 4 vCPUs (AMD EPYC).", "Together these used 7.7 vCPU-minutes."]}}